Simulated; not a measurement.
{"material": "amorphous GeSiO₄ on GaN", "family": "amorphous insulators on GaN and silicon carbide", "design": {"channel": "GaN", "host": "Ge", "guest": "Si", "share": 0.5, "nitrogen": 0}, "what": "one periodic stack of amorphous GeSiO₄ and GaN(0001), with two interfaces", "formula": "Ga120Ge20H18N120O89Si20", "method": "Quenched from the melt with the learned potential PET-MAD, and partly relaxed in r²SCAN with the channel's inner planes held. The barriers use this stack's line-up, HSE06 edges for the channel, and dielectric-dependent PBE0 edges for the vibrating glass. The channel is two mirrored halves, whose backs are capped with hydrogen and face each other across a gap.", "check_against_measurements": {"summary": "Barriers for holes were compared with 18 photoemission values from three groups, mostly of simple oxides on GaN. A change of insulator within one group's values was 0.63 eV off, against 1.03 eV for predicting no change, but among the metal oxides alone it was hardly better than predicting no change. Barriers for electrons failed the same check (1.6 eV off, no better than no change), and oxynitrides, the interface's own dipole and the other properties are unchecked.", "properties": {"barrier for holes": {"bar": "missed, with an error in a change of 0.63 eV, where 0.5 was allowed and predicting no change gives 1.03", "least_change_taken_as_resolved": "0.65 eV"}}, "failed": {"barrier for electrons": "an error in a change of 1.63 eV, against a bar of 0.50 and 1.60 for predicting no change"}}, "known_limit": "Against 12 measured cases on GaN and SiC, ten of this method's conduction edges were within about 0.8 eV, as often high as low. MgO's was about 3 eV too low, and that of an oxide of Al and Ti 1.5 eV too high. So a change in the barrier for electrons between insulators was no better than predicting none.", "caveats": ["By our own rule, a cell is partly crystallised if its cations' strongest Bragg peak is over half a perfect crystal's. Glassy ones have 0.15 to 0.4 of it, and some lie between.", "The hybrid's gaps of these glasses can miss those of real films by about 2 eV either way. Silica's is 9.9 eV against a measured 8.9 (Afanas'ev and Stesmans, 2000), and MgO's barriers on GaN are 2.3 eV for holes and 0.1 for electrons, against a measured 1.2 and 2.8 (Supardan and colleagues, 2019)."], "against_photoemission": "This very pair wasn't compared. In the check's SiO₂ on GaN, the barrier for holes is within 0.1 eV of the median of 2 series of measurements (whose values span 1.2 eV). This design may miss by another amount.", "quench_ps": 13.8, "partly_crystallised": false, "strongest_bragg_peak_of_the_cations": 0.237, "barriers_ev": {"electrons": 1.295, "holes": 3.766}, "r2scan_gap_at_one_k_point_ev": 2.189, "largest_force_left_ev_angstrom": 0.14, "structure_from_learned_potential": {"lattice_angstrom": [[9.567, 5.524, 0.0], [-9.567, 5.524, 0.0], [0.0, 0.0, 47.708]], "sites_fractional": [["Ga", 0.9943, 0.4999, 0.588], ["Ga", 0.1632, 0.8348, 0.585], ["Ga", 0.9956, 0.0018, 0.5877], ["Ga", 0.1642, 0.3335, 0.59], ["Ga", 0.33, 0.6658, 0.5895], ["Ga", 0.3304, 0.1639, 0.5899], ["Ga", 0.4964, 0.5037, 0.5875], ["Ga", 0.6674, 0.8325, 0.5872], ["Ga", 0.4966, 0.9936, 0.5863], ["Ga", 0.6713, 0.3299, 0.5899], ["Ga", 0.8267, 0.6652, 0.5881], ["Ga", 0.834, 0.1674, 0.5899], ["N", 0.1624, 0.6657, 0.575], ["N", 0.3315, 0.9997, 0.5739], ["N", 0.1667, 0.1694, 0.5754], ["N", 0.3282, 0.4996, 0.575], ["N", 0.4961, 0.8259, 0.5743], ["N", 0.5003, 0.3315, 0.5769], ["N", 0.6645, 0.6662, 0.5731], ["N", 0.8317, 0.9998, 0.5729], ["N", 0.6634, 0.1606, 0.5744], ["N", 0.8305, 0.4994, 0.5746], ["N", 0.9944, 0.8301, 0.5741], ["N", 0.9996, 0.3363, 0.5759], ["Ga", 0.1663, 0.666, 0.5338], ["Ga", 0.3336, 0.0008, 0.5334], ["Ga", 0.1668, 0.1673, 0.5345], ["Ga", 0.3324, 0.5, 0.5342], ["Ga", 0.4998, 0.8317, 0.5338], ["Ga", 0.5004, 0.3328, 0.5349], ["Ga", 0.6668, 0.6672, 0.5333], ["Ga", 0.8331, 0.0, 0.5334], ["Ga", 0.6671, 0.1661, 0.534], ["Ga", 0.8327, 0.4999, 0.5339], ["Ga", 0.9982, 0.8327, 0.5336], ["Ga", 0.9999, 0.333, 0.5345], ["N", 0.0, 0.5, 0.5203], ["N", 0.1667, 0.8333, 0.5203], ["N", 0.0, 0.0, 0.5203], ["N", 0.1667, 0.3333, 0.5203], ["N", 0.3333, 0.6667, 0.5203], ["N", 0.3333, 0.1667, 0.5203], ["N", 0.5, 0.5, 0.5203], ["N", 0.6667, 0.8333, 0.5203], ["N", 0.5, 0.0, 0.5203], ["N", 0.6667, 0.3333, 0.5203], ["N", 0.8333, 0.6667, 0.5203], ["N", 0.8333, 0.1667, 0.5203], ["Ga", 0.0, 0.5, 0.4792], ["Ga", 0.1667, 0.8333, 0.4792], ["Ga", 0.0, 0.0, 0.4792], ["Ga", 0.1667, 0.3333, 0.4792], ["Ga", 0.3333, 0.6667, 0.4792], ["Ga", 0.3333, 0.1667, 0.4792], ["Ga", 0.5, 0.5, 0.4792], ["Ga", 0.6667, 0.8333, 0.4792], ["Ga", 0.5, 0.0, 0.4792], ["Ga", 0.6667, 0.3333, 0.4792], ["Ga", 0.8333, 0.6667, 0.4792], ["Ga", 0.8333, 0.1667, 0.4792], ["N", 0.1667, 0.6667, 0.4658], ["N", 0.3333, 1.0, 0.4658], ["N", 0.1667, 0.1667, 0.4658], ["N", 0.3333, 0.5, 0.4658], ["N", 0.5, 0.8333, 0.4658], ["N", 0.5, 0.3333, 0.4658], ["N", 0.6667, 0.6667, 0.4658], ["N", 0.8333, 1.0, 0.4658], ["N", 0.6667, 0.1667, 0.4658], ["N", 0.8333, 0.5, 0.4658], ["N", 0.0, 0.8333, 0.4658], ["N", 1.0, 0.3333, 0.4658], ["Ga", 0.1667, 0.6667, 0.4248], ["Ga", 0.3333, 1.0, 0.4248], ["Ga", 0.1667, 0.1667, 0.4248], ["Ga", 0.3333, 0.5, 0.4248], ["Ga", 0.5, 0.8333, 0.4248], ["Ga", 0.5, 0.3333, 0.4248], ["Ga", 0.6667, 0.6667, 0.4248], ["Ga", 0.8333, 1.0, 0.4248], ["Ga", 0.6667, 0.1667, 0.4248], ["Ga", 0.8333, 0.5, 0.4248], ["Ga", 0.0, 0.8333, 0.4248], ["Ga", 1.0, 0.3333, 0.4248], ["N", 0.0, 0.5, 0.4114], ["N", 0.1667, 0.8333, 0.4114], ["N", 0.0, 0.0, 0.4114], ["N", 0.1667, 0.3333, 0.4114], ["N", 0.3333, 0.6667, 0.4114], ["N", 0.3333, 0.1667, 0.4114], ["N", 0.5, 0.5, 0.4114], ["N", 0.6667, 0.8333, 0.4114], ["N", 0.5, 0.0, 0.4114], ["N", 0.6667, 0.3333, 0.4114], ["N", 0.8333, 0.6667, 0.4114], ["N", 0.8333, 0.1667, 0.4114], ["Ga", 0.0, 0.5, 0.3704], ["Ga", 0.1667, 0.8333, 0.3704], ["Ga", 0.0, 0.0, 0.3704], ["Ga", 0.1667, 0.3333, 0.3704], ["Ga", 0.3333, 0.6667, 0.3704], ["Ga", 0.3333, 0.1667, 0.3704], ["Ga", 0.5, 0.5, 0.3704], ["Ga", 0.6667, 0.8333, 0.3704], ["Ga", 0.5, 0.0, 0.3704], ["Ga", 0.6667, 0.3333, 0.3704], ["Ga", 0.8333, 0.6667, 0.3704], ["Ga", 0.8333, 0.1667, 0.3704], ["N", 0.1667, 0.6667, 0.3569], ["N", 0.3333, 1.0, 0.3569], ["N", 0.1667, 0.1667, 0.3569], ["N", 0.3333, 0.5, 0.3569], ["N", 0.5, 0.8333, 0.3569], ["N", 0.5, 0.3333, 0.3569], ["N", 0.6667, 0.6667, 0.3569], ["N", 0.8333, 1.0, 0.3569], ["N", 0.6667, 0.1667, 0.3569], ["N", 0.8333, 0.5, 0.3569], ["N", 0.0, 0.8333, 0.3569], ["N", 1.0, 0.3333, 0.3569], ["H", 0.3333, 1.0, 0.3356], ["H", 0.1667, 0.1667, 0.3356], ["H", 0.3333, 0.5, 0.3356], ["H", 0.5, 0.8333, 0.3356], ["H", 0.6667, 0.6667, 0.3356], ["H", 0.6667, 0.1667, 0.3356], ["H", 0.8333, 0.5, 0.3356], ["H", 0.0, 0.8333, 0.3356], ["H", 1.0, 0.3333, 0.3356], ["Ga", 0.0075, 0.5037, 0.0053], ["Ga", 0.1757, 0.8452, 0.9981], ["Ga", 0.002, 0.0037, 0.0006], ["Ga", 0.1779, 0.3383, 0.9993], ["Ga", 0.3603, 0.6856, 0.9957], ["Ga", 0.3486, 0.1645, 0.9985], ["Ga", 0.5046, 0.5258, 0.9998], ["Ga", 0.656, 0.8222, 0.0003], ["Ga", 0.5028, 0.0145, 0.9986], ["Ga", 0.6731, 0.3453, 0.9997], ["Ga", 0.8433, 0.6775, 0.0019], ["Ga", 0.8212, 0.158, 0.0024], ["N", 0.173, 0.6737, 0.0114], ["N", 0.3361, 0.0012, 0.015], ["N", 0.1754, 0.1682, 0.011], ["N", 0.3303, 0.5068, 0.0141], ["N", 0.5091, 0.8533, 0.0141], ["N", 0.5019, 0.3468, 0.0108], ["N", 0.6787, 0.6705, 0.016], ["N", 0.8329, 0.9951, 0.014], ["N", 0.6675, 0.1781, 0.0146], ["N", 0.8419, 0.508, 0.0134], ["N", 0.0101, 0.8428, 0.0141], ["N", 0.9999, 0.3293, 0.0115], ["Ga", 0.1704, 0.6703, 0.0535], ["Ga", 0.3338, 0.9998, 0.0548], ["Ga", 0.1685, 0.1666, 0.0535], ["Ga", 0.3333, 0.5019, 0.0541], ["Ga", 0.5008, 0.836, 0.054], ["Ga", 0.4997, 0.3356, 0.0531], ["Ga", 0.6678, 0.6671, 0.0554], ["Ga", 0.8326, 0.9976, 0.0546], ["Ga", 0.6651, 0.1669, 0.0547], ["Ga", 0.8331, 0.5008, 0.0549], ["Ga", 0.0021, 0.8348, 0.0545], ["Ga", 0.0004, 0.3318, 0.0544], ["N", 0.0, 0.5, 0.0679], ["N", 0.1667, 0.8333, 0.0679], ["N", 0.0, 0.0, 0.0679], ["N", 0.1667, 0.3333, 0.0679], ["N", 0.3333, 0.6667, 0.0679], ["N", 0.3333, 0.1667, 0.0679], ["N", 0.5, 0.5, 0.0679], ["N", 0.6667, 0.8333, 0.0679], ["N", 0.5, 0.0, 0.0679], ["N", 0.6667, 0.3333, 0.0679], ["N", 0.8333, 0.6667, 0.0679], ["N", 0.8333, 0.1667, 0.0679], ["Ga", 0.0, 0.5, 0.1089], ["Ga", 0.1667, 0.8333, 0.1089], ["Ga", 0.0, 0.0, 0.1089], ["Ga", 0.1667, 0.3333, 0.1089], ["Ga", 0.3333, 0.6667, 0.1089], ["Ga", 0.3333, 0.1667, 0.1089], ["Ga", 0.5, 0.5, 0.1089], ["Ga", 0.6667, 0.8333, 0.1089], ["Ga", 0.5, 0.0, 0.1089], ["Ga", 0.6667, 0.3333, 0.1089], ["Ga", 0.8333, 0.6667, 0.1089], ["Ga", 0.8333, 0.1667, 0.1089], ["N", 0.1667, 0.6667, 0.1223], ["N", 0.3333, 1.0, 0.1223], ["N", 0.1667, 0.1667, 0.1223], ["N", 0.3333, 0.5, 0.1223], ["N", 0.5, 0.8333, 0.1223], ["N", 0.5, 0.3333, 0.1223], ["N", 0.6667, 0.6667, 0.1223], ["N", 0.8333, 1.0, 0.1223], ["N", 0.6667, 0.1667, 0.1223], ["N", 0.8333, 0.5, 0.1223], ["N", 0.0, 0.8333, 0.1223], ["N", 1.0, 0.3333, 0.1223], ["Ga", 0.1667, 0.6667, 0.1633], ["Ga", 0.3333, 1.0, 0.1633], ["Ga", 0.1667, 0.1667, 0.1633], ["Ga", 0.3333, 0.5, 0.1633], ["Ga", 0.5, 0.8333, 0.1633], ["Ga", 0.5, 0.3333, 0.1633], ["Ga", 0.6667, 0.6667, 0.1633], ["Ga", 0.8333, 1.0, 0.1633], ["Ga", 0.6667, 0.1667, 0.1633], ["Ga", 0.8333, 0.5, 0.1633], ["Ga", 0.0, 0.8333, 0.1633], ["Ga", 1.0, 0.3333, 0.1633], ["N", 0.0, 0.5, 0.1767], ["N", 0.1667, 0.8333, 0.1767], ["N", 0.0, 0.0, 0.1767], ["N", 0.1667, 0.3333, 0.1767], ["N", 0.3333, 0.6667, 0.1767], ["N", 0.3333, 0.1667, 0.1767], ["N", 0.5, 0.5, 0.1767], ["N", 0.6667, 0.8333, 0.1767], ["N", 0.5, 0.0, 0.1767], ["N", 0.6667, 0.3333, 0.1767], ["N", 0.8333, 0.6667, 0.1767], ["N", 0.8333, 0.1667, 0.1767], ["Ga", 0.0, 0.5, 0.2178], ["Ga", 0.1667, 0.8333, 0.2178], ["Ga", 0.0, 0.0, 0.2178], ["Ga", 0.1667, 0.3333, 0.2178], ["Ga", 0.3333, 0.6667, 0.2178], ["Ga", 0.3333, 0.1667, 0.2178], ["Ga", 0.5, 0.5, 0.2178], ["Ga", 0.6667, 0.8333, 0.2178], ["Ga", 0.5, 0.0, 0.2178], ["Ga", 0.6667, 0.3333, 0.2178], ["Ga", 0.8333, 0.6667, 0.2178], ["Ga", 0.8333, 0.1667, 0.2178], ["N", 0.1667, 0.6667, 0.2312], ["N", 0.3333, 1.0, 0.2312], ["N", 0.1667, 0.1667, 0.2312], ["N", 0.3333, 0.5, 0.2312], ["N", 0.5, 0.8333, 0.2312], ["N", 0.5, 0.3333, 0.2312], ["N", 0.6667, 0.6667, 0.2312], ["N", 0.8333, 1.0, 0.2312], ["N", 0.6667, 0.1667, 0.2312], ["N", 0.8333, 0.5, 0.2312], ["N", 0.0, 0.8333, 0.2312], ["N", 1.0, 0.3333, 0.2312], ["H", 0.3333, 1.0, 0.2526], ["H", 0.1667, 0.1667, 0.2526], ["H", 0.3333, 0.5, 0.2526], ["H", 0.5, 0.8333, 0.2526], ["H", 0.6667, 0.6667, 0.2526], ["H", 0.6667, 0.1667, 0.2526], ["H", 0.8333, 0.5, 0.2526], ["H", 0.0, 0.8333, 0.2526], ["H", 1.0, 0.3333, 0.2526], ["O", 0.2428, 0.6167, 0.8113], ["O", 0.1384, 0.0256, 0.8333], ["O", 0.1665, 0.3951, 0.9071], ["Si", 0.0887, 0.3363, 0.7661], ["Si", 0.5345, 0.1486, 0.8497], ["Ge", 0.2598, 0.0304, 0.8087], ["Si", 0.4533, 0.7015, 0.8846], ["O", 0.6294, 0.1652, 0.9227], ["O", 0.2137, 0.874, 0.79], ["O", 0.5159, 0.1108, 0.6667], ["Si", 0.4839, 0.7865, 0.7008], ["Ge", 0.7038, 0.13, 0.8941], ["O", 0.627, 0.9018, 0.7155], ["Ge", 0.9577, 0.9227, 0.8375], ["O", 0.301, 0.1159, 0.6276], ["O", 0.4805, 0.6403, 0.699], ["O", 0.7526, 0.9266, 0.7643], ["Si", 0.5401, 0.9912, 0.6537], ["Ge", 0.3864, 0.1547, 0.7179], ["O", 0.7022, 0.8538, 0.6247], ["O", 0.3863, 0.7229, 0.856], ["O", 0.8447, 0.2714, 0.8777], ["O", 0.5636, 0.4247, 0.7836], ["O", 0.6165, 0.8116, 0.8797], ["O", 0.4507, 0.5502, 0.8158], ["Si", 0.5891, 0.5456, 0.8058], ["O", 0.1811, 0.941, 0.9647], ["O", 0.9867, 0.6399, 0.7741], ["O", 0.763, 0.819, 0.9263], ["O", 0.5653, 0.8346, 0.8061], ["O", 0.4516, 0.85, 0.6736], ["O", 0.6839, 0.2673, 0.8364], ["Ge", 0.0257, 0.0386, 0.686], ["O", 0.7816, 0.3038, 0.6186], ["Ge", 0.771, 0.822, 0.8899], ["Ge", 0.1846, 0.5294, 0.7149], ["O", 0.6986, 0.3658, 0.9617], ["O", 0.0208, 0.878, 0.9211], ["O", 0.7598, 0.6607, 0.8838], ["O", 0.3226, 0.7241, 0.718], ["O", 0.0166, 0.9062, 0.7682], ["O", 0.1499, 0.7277, 0.678], ["Ge", 0.7722, 0.8941, 0.7296], ["Si", 0.1775, 0.9166, 0.9309], ["O", 0.1257, 0.8091, 0.7342], ["Ge", 0.1227, 0.3411, 0.6605], ["O", 0.9437, 0.0027, 0.9589], ["O", 0.2058, 0.4431, 0.7432], ["O", 0.5193, 0.673, 0.9761], ["Si", 0.5745, 0.2395, 0.9446], ["Si", 0.3829, 0.2035, 0.8998], ["Ge", 0.857, 0.0976, 0.9438], ["O", 0.1539, 0.3507, 0.7967], ["O", 0.7899, 0.6223, 0.6255], ["O", 0.5157, 0.5559, 0.6245], ["O", 0.1345, 0.9731, 0.673], ["O", 0.1658, 0.5525, 0.9466], ["O", 0.8692, 0.5053, 0.8624], ["O", 0.4773, 0.9589, 0.6233], ["O", 0.9028, 0.1282, 0.6224], ["Si", 0.6369, 0.5409, 0.6393], ["Si", 0.0861, 0.8049, 0.7673], ["O", 0.35, 0.794, 0.9658], ["O", 0.286, 0.0465, 0.9117], ["Si", 0.8991, 0.8448, 0.9435], ["O", 0.4502, 0.2776, 0.6907], ["O", 0.1629, 0.8381, 0.6268], ["O", 0.8643, 0.723, 0.9648], ["Si", 0.2701, 0.3988, 0.883], ["O", 0.5789, 0.3678, 0.6353], ["Ge", 0.4194, 0.6907, 0.8217], ["Si", 0.715, 0.852, 0.7946], ["Si", 0.1592, 0.984, 0.6385], ["Ge", 0.2367, 0.8277, 0.7073], ["O", 0.6496, 0.5579, 0.6733], ["O", 0.2965, 0.6684, 0.6278], ["O", 0.7329, 0.0684, 0.9687], ["O", 0.968, 0.2791, 0.9448], ["O", 0.7018, 0.0432, 0.6578], ["O", 0.4707, 0.1283, 0.9691], ["Si", 0.5954, 0.3908, 0.7524], ["Si", 0.1338, 0.3935, 0.9398], ["O", 0.957, 0.3642, 0.7667], ["O", 0.3886, 0.7263, 0.9129], ["O", 0.1308, 0.2179, 0.6819], ["O", 0.0381, 0.1769, 0.7581], ["O", 0.9133, 0.9517, 0.8711], ["O", 0.6534, 0.5136, 0.8331], ["Ge", 0.1401, 0.444, 0.8244], ["O", 0.0238, 0.9713, 0.6242], ["O", 0.8456, 0.949, 0.8153], ["O", 0.2633, 0.1466, 0.783], ["O", 0.3773, 0.993, 0.7116], ["O", 0.9276, 0.7523, 0.8336], ["O", 0.5423, 0.4684, 0.731], ["O", 0.4829, 0.2906, 0.9262], ["O", 0.1932, 0.783, 0.9234], ["Ge", 0.8684, 0.384, 0.6493], ["O", 0.5016, 0.224, 0.7461], ["O", 0.03, 0.5345, 0.7206], ["O", 0.1979, 0.3926, 0.8533], ["O", 0.4177, 0.0738, 0.8252], ["O", 0.8688, 0.9561, 0.6681], ["O", 0.757, 0.4356, 0.7465], ["O", 0.9633, 0.3884, 0.8284], ["Ge", 0.9315, 0.4944, 0.7521], ["O", 0.1922, 0.3626, 0.628], ["Si", 0.2791, 0.7148, 0.9368], ["Ge", 0.8028, 0.6102, 0.853], ["Ge", 0.6081, 0.5953, 0.7055], ["O", 0.7903, 0.0498, 0.9098], ["O", 0.7531, 0.7312, 0.7218], ["Ge", 0.1258, 0.084, 0.758], ["O", 0.5747, 0.046, 0.8681], ["O", 0.0094, 0.5419, 0.6317], ["O", 0.2878, 0.2655, 0.8887], ["O", 0.9548, 0.314, 0.667], ["O", 0.949, 0.9996, 0.7199], ["O", 0.4208, 0.5408, 0.8854], ["O", 0.7562, 0.3799, 0.6758], ["O", 0.2156, 0.4988, 0.6811], ["Ge", 0.1723, 0.6949, 0.6428], ["Ge", 0.5754, 0.2861, 0.6668], ["O", 0.2156, 0.1151, 0.7258], ["Si", 0.8398, 0.3565, 0.8505], ["Si", 0.8006, 0.9944, 0.6417], ["O", 0.6959, 0.6967, 0.792], ["O", 0.2179, 0.3518, 0.9615], ["O", 0.4779, 0.2141, 0.8731]]}, "structure_after_r2scan": {"lattice_angstrom": [[9.567, 5.524, 0.0], [-9.567, 5.524, 0.0], [0.0, 0.0, 47.708]], "sites_fractional": [["Ga", 0.9926, 0.4974, 0.5877], ["Ga", 0.1622, 0.8324, 0.5848], ["Ga", 0.995, 0.9991, 0.5875], ["Ga", 0.1638, 0.3311, 0.5899], ["Ga", 0.3289, 0.664, 0.5895], ["Ga", 0.3294, 0.162, 0.5897], ["Ga", 0.4957, 0.502, 0.5878], ["Ga", 0.6661, 0.8314, 0.5871], ["Ga", 0.495, 0.9904, 0.5861], ["Ga", 0.67, 0.3267, 0.5892], ["Ga", 0.8248, 0.6617, 0.5881], ["Ga", 0.833, 0.1656, 0.5898], ["N", 0.1611, 0.6637, 0.5751], ["N", 0.3305, 0.9976, 0.574], ["N", 0.1658, 0.1671, 0.5753], ["N", 0.3275, 0.4979, 0.5752], ["N", 0.4948, 0.8233, 0.5739], ["N", 0.4996, 0.33, 0.5769], ["N", 0.6635, 0.6649, 0.5734], ["N", 0.8316, 0.9986, 0.5731], ["N", 0.6617, 0.1575, 0.5743], ["N", 0.8294, 0.4971, 0.5744], ["N", 0.9932, 0.8275, 0.5742], ["N", 0.999, 0.3342, 0.576], ["Ga", 0.1664, 0.6659, 0.5336], ["Ga", 0.3337, 0.0008, 0.5333], ["Ga", 0.1668, 0.1672, 0.5343], ["Ga", 0.3325, 0.4999, 0.5342], ["Ga", 0.4996, 0.8313, 0.5336], ["Ga", 0.5, 0.3328, 0.5348], ["Ga", 0.6666, 0.667, 0.5334], ["Ga", 0.8331, 0.9999, 0.5334], ["Ga", 0.6668, 0.1656, 0.5338], ["Ga", 0.8327, 0.4999, 0.5337], ["Ga", 0.998, 0.8324, 0.5335], ["Ga", 1.0, 0.3329, 0.5344], ["N", 0.0, 0.5, 0.5203], ["N", 0.1667, 0.8333, 0.5203], ["N", 0.0, 0.0, 0.5203], ["N", 0.1667, 0.3333, 0.5203], ["N", 0.3333, 0.6667, 0.5203], ["N", 0.3333, 0.1667, 0.5203], ["N", 0.5, 0.5, 0.5203], ["N", 0.6667, 0.8333, 0.5203], ["N", 0.5, 0.0, 0.5203], ["N", 0.6667, 0.3333, 0.5203], ["N", 0.8333, 0.6667, 0.5203], ["N", 0.8333, 0.1667, 0.5203], ["Ga", 0.0, 0.5, 0.4792], ["Ga", 0.1667, 0.8333, 0.4792], ["Ga", 0.0, 0.0, 0.4792], ["Ga", 0.1667, 0.3333, 0.4792], ["Ga", 0.3333, 0.6667, 0.4792], ["Ga", 0.3333, 0.1667, 0.4792], ["Ga", 0.5, 0.5, 0.4792], ["Ga", 0.6667, 0.8333, 0.4792], ["Ga", 0.5, 0.0, 0.4792], ["Ga", 0.6667, 0.3333, 0.4792], ["Ga", 0.8333, 0.6667, 0.4792], ["Ga", 0.8333, 0.1667, 0.4792], ["N", 0.1667, 0.6667, 0.4658], ["N", 0.3333, 1.0, 0.4658], ["N", 0.1667, 0.1667, 0.4658], ["N", 0.3333, 0.5, 0.4658], ["N", 0.5, 0.8333, 0.4658], ["N", 0.5, 0.3333, 0.4658], ["N", 0.6667, 0.6667, 0.4658], ["N", 0.8333, 1.0, 0.4658], ["N", 0.6667, 0.1667, 0.4658], ["N", 0.8333, 0.5, 0.4658], ["N", 0.0, 0.8333, 0.4658], ["N", 1.0, 0.3333, 0.4658], ["Ga", 0.1667, 0.6667, 0.4248], ["Ga", 0.3333, 1.0, 0.4248], ["Ga", 0.1667, 0.1667, 0.4248], ["Ga", 0.3333, 0.5, 0.4248], ["Ga", 0.5, 0.8333, 0.4248], ["Ga", 0.5, 0.3333, 0.4248], ["Ga", 0.6667, 0.6667, 0.4248], ["Ga", 0.8333, 1.0, 0.4248], ["Ga", 0.6667, 0.1667, 0.4248], ["Ga", 0.8333, 0.5, 0.4248], ["Ga", 0.0, 0.8333, 0.4248], ["Ga", 1.0, 0.3333, 0.4248], ["N", 0.0, 0.5, 0.4114], ["N", 0.1667, 0.8333, 0.4114], ["N", 0.0, 0.0, 0.4114], ["N", 0.1667, 0.3333, 0.4114], ["N", 0.3333, 0.6667, 0.4114], ["N", 0.3333, 0.1667, 0.4114], ["N", 0.5, 0.5, 0.4114], ["N", 0.6667, 0.8333, 0.4114], ["N", 0.5, 0.0, 0.4114], ["N", 0.6667, 0.3333, 0.4114], ["N", 0.8333, 0.6667, 0.4114], ["N", 0.8333, 0.1667, 0.4114], ["Ga", 0.0, 0.5, 0.3704], ["Ga", 0.1667, 0.8333, 0.3704], ["Ga", 0.0, 0.0, 0.3704], ["Ga", 0.1667, 0.3333, 0.3704], ["Ga", 0.3333, 0.6667, 0.3704], ["Ga", 0.3333, 0.1667, 0.3704], ["Ga", 0.5, 0.5, 0.3704], ["Ga", 0.6667, 0.8333, 0.3704], ["Ga", 0.5, 0.0, 0.3704], ["Ga", 0.6667, 0.3333, 0.3704], ["Ga", 0.8333, 0.6667, 0.3704], ["Ga", 0.8333, 0.1667, 0.3704], ["N", 0.1667, 0.6667, 0.3569], ["N", 0.3333, 1.0, 0.3569], ["N", 0.1667, 0.1667, 0.3569], ["N", 0.3333, 0.5, 0.3569], ["N", 0.5, 0.8333, 0.3569], ["N", 0.5, 0.3333, 0.3569], ["N", 0.6667, 0.6667, 0.3569], ["N", 0.8333, 1.0, 0.3569], ["N", 0.6667, 0.1667, 0.3569], ["N", 0.8333, 0.5, 0.3569], ["N", 0.0, 0.8333, 0.3569], ["N", 1.0, 0.3333, 0.3569], ["H", 0.3333, 1.0, 0.3356], ["H", 0.1667, 0.1667, 0.3356], ["H", 0.3333, 0.5, 0.3356], ["H", 0.5, 0.8333, 0.3356], ["H", 0.6667, 0.6667, 0.3356], ["H", 0.6667, 0.1667, 0.3356], ["H", 0.8333, 0.5, 0.3356], ["H", 0.0, 0.8333, 0.3356], ["H", 1.0, 0.3333, 0.3356], ["Ga", 0.0077, 0.5025, 0.005], ["Ga", 0.1751, 0.8417, 0.9985], ["Ga", 0.0013, 0.0005, 0.0014], ["Ga", 0.1769, 0.3359, 0.9994], ["Ga", 0.3603, 0.6818, 0.9954], ["Ga", 0.3476, 0.1643, 0.9995], ["Ga", 0.5077, 0.5272, 0.9996], ["Ga", 0.6576, 0.8267, 0.999], ["Ga", 0.5037, 0.0148, 0.999], ["Ga", 0.6738, 0.3441, 0.9994], ["Ga", 0.8434, 0.6752, 0.0021], ["Ga", 0.8213, 0.1549, 0.0023], ["N", 0.1726, 0.6717, 0.0119], ["N", 0.3358, 0.0003, 0.0152], ["N", 0.1748, 0.1661, 0.0113], ["N", 0.3311, 0.5048, 0.0138], ["N", 0.507, 0.8513, 0.0136], ["N", 0.5033, 0.3462, 0.0107], ["N", 0.6807, 0.6732, 0.0157], ["N", 0.8353, 0.9957, 0.0145], ["N", 0.6692, 0.1773, 0.0144], ["N", 0.8414, 0.5057, 0.0135], ["N", 0.0103, 0.8411, 0.0142], ["N", 0.9996, 0.3277, 0.0114], ["Ga", 0.1699, 0.6697, 0.0536], ["Ga", 0.3336, 0.9994, 0.0549], ["Ga", 0.1682, 0.1662, 0.0537], ["Ga", 0.3334, 0.5019, 0.0541], ["Ga", 0.5004, 0.8357, 0.0538], ["Ga", 0.5001, 0.3359, 0.0532], ["Ga", 0.6681, 0.6678, 0.0553], ["Ga", 0.8326, 0.9975, 0.0548], ["Ga", 0.6655, 0.167, 0.0547], ["Ga", 0.8332, 0.5006, 0.0549], ["Ga", 0.0019, 0.8346, 0.0546], ["Ga", 0.0001, 0.3316, 0.0544], ["N", 0.0, 0.5, 0.0679], ["N", 0.1667, 0.8333, 0.0679], ["N", 0.0, 0.0, 0.0679], ["N", 0.1667, 0.3333, 0.0679], ["N", 0.3333, 0.6667, 0.0679], ["N", 0.3333, 0.1667, 0.0679], ["N", 0.5, 0.5, 0.0679], ["N", 0.6667, 0.8333, 0.0679], ["N", 0.5, 0.0, 0.0679], ["N", 0.6667, 0.3333, 0.0679], ["N", 0.8333, 0.6667, 0.0679], ["N", 0.8333, 0.1667, 0.0679], ["Ga", 0.0, 0.5, 0.1089], ["Ga", 0.1667, 0.8333, 0.1089], ["Ga", 0.0, 0.0, 0.1089], ["Ga", 0.1667, 0.3333, 0.1089], ["Ga", 0.3333, 0.6667, 0.1089], ["Ga", 0.3333, 0.1667, 0.1089], ["Ga", 0.5, 0.5, 0.1089], ["Ga", 0.6667, 0.8333, 0.1089], ["Ga", 0.5, 0.0, 0.1089], ["Ga", 0.6667, 0.3333, 0.1089], ["Ga", 0.8333, 0.6667, 0.1089], ["Ga", 0.8333, 0.1667, 0.1089], ["N", 0.1667, 0.6667, 0.1223], ["N", 0.3333, 1.0, 0.1223], ["N", 0.1667, 0.1667, 0.1223], ["N", 0.3333, 0.5, 0.1223], ["N", 0.5, 0.8333, 0.1223], ["N", 0.5, 0.3333, 0.1223], ["N", 0.6667, 0.6667, 0.1223], ["N", 0.8333, 1.0, 0.1223], ["N", 0.6667, 0.1667, 0.1223], ["N", 0.8333, 0.5, 0.1223], ["N", 0.0, 0.8333, 0.1223], ["N", 1.0, 0.3333, 0.1223], ["Ga", 0.1667, 0.6667, 0.1633], ["Ga", 0.3333, 1.0, 0.1633], ["Ga", 0.1667, 0.1667, 0.1633], ["Ga", 0.3333, 0.5, 0.1633], ["Ga", 0.5, 0.8333, 0.1633], ["Ga", 0.5, 0.3333, 0.1633], ["Ga", 0.6667, 0.6667, 0.1633], ["Ga", 0.8333, 1.0, 0.1633], ["Ga", 0.6667, 0.1667, 0.1633], ["Ga", 0.8333, 0.5, 0.1633], ["Ga", 0.0, 0.8333, 0.1633], ["Ga", 1.0, 0.3333, 0.1633], ["N", 0.0, 0.5, 0.1767], ["N", 0.1667, 0.8333, 0.1767], ["N", 0.0, 0.0, 0.1767], ["N", 0.1667, 0.3333, 0.1767], ["N", 0.3333, 0.6667, 0.1767], ["N", 0.3333, 0.1667, 0.1767], ["N", 0.5, 0.5, 0.1767], ["N", 0.6667, 0.8333, 0.1767], ["N", 0.5, 0.0, 0.1767], ["N", 0.6667, 0.3333, 0.1767], ["N", 0.8333, 0.6667, 0.1767], ["N", 0.8333, 0.1667, 0.1767], ["Ga", 0.0, 0.5, 0.2178], ["Ga", 0.1667, 0.8333, 0.2178], ["Ga", 0.0, 0.0, 0.2178], ["Ga", 0.1667, 0.3333, 0.2178], ["Ga", 0.3333, 0.6667, 0.2178], ["Ga", 0.3333, 0.1667, 0.2178], ["Ga", 0.5, 0.5, 0.2178], ["Ga", 0.6667, 0.8333, 0.2178], ["Ga", 0.5, 0.0, 0.2178], ["Ga", 0.6667, 0.3333, 0.2178], ["Ga", 0.8333, 0.6667, 0.2178], ["Ga", 0.8333, 0.1667, 0.2178], ["N", 0.1667, 0.6667, 0.2312], ["N", 0.3333, 1.0, 0.2312], ["N", 0.1667, 0.1667, 0.2312], ["N", 0.3333, 0.5, 0.2312], ["N", 0.5, 0.8333, 0.2312], ["N", 0.5, 0.3333, 0.2312], ["N", 0.6667, 0.6667, 0.2312], ["N", 0.8333, 1.0, 0.2312], ["N", 0.6667, 0.1667, 0.2312], ["N", 0.8333, 0.5, 0.2312], ["N", 0.0, 0.8333, 0.2312], ["N", 1.0, 0.3333, 0.2312], ["H", 0.3333, 1.0, 0.2526], ["H", 0.1667, 0.1667, 0.2526], ["H", 0.3333, 0.5, 0.2526], ["H", 0.5, 0.8333, 0.2526], ["H", 0.6667, 0.6667, 0.2526], ["H", 0.6667, 0.1667, 0.2526], ["H", 0.8333, 0.5, 0.2526], ["H", 0.0, 0.8333, 0.2526], ["H", 1.0, 0.3333, 0.2526], ["O", 0.2332, 0.5883, 0.8113], ["O", 0.1265, 0.0021, 0.8338], ["O", 0.1478, 0.3603, 0.9071], ["Si", 0.087, 0.3183, 0.7657], ["Si", 0.5253, 0.1245, 0.8502], ["Ge", 0.2489, 0.0065, 0.8095], ["Si", 0.4391, 0.6678, 0.8847], ["O", 0.6306, 0.1534, 0.9236], ["O", 0.2011, 0.8489, 0.7916], ["O", 0.4931, 0.0905, 0.665], ["Si", 0.4831, 0.7707, 0.7005], ["Ge", 0.6942, 0.108, 0.8946], ["O", 0.6261, 0.8852, 0.7154], ["Ge", 0.9464, 0.8967, 0.8379], ["O", 0.2967, 0.1105, 0.6273], ["O", 0.4794, 0.6243, 0.6992], ["O", 0.7469, 0.9031, 0.7645], ["Si", 0.5329, 0.9782, 0.6534], ["Ge", 0.3834, 0.1385, 0.7179], ["O", 0.6964, 0.8539, 0.6247], ["O", 0.3788, 0.6926, 0.8556], ["O", 0.8359, 0.2442, 0.8775], ["O", 0.566, 0.4019, 0.784], ["O", 0.6035, 0.7757, 0.8811], ["O", 0.442, 0.5218, 0.8149], ["Si", 0.5838, 0.521, 0.8059], ["O", 0.1803, 0.9234, 0.9637], ["O", 0.9778, 0.6188, 0.7736], ["O", 0.7597, 0.7955, 0.9269], ["O", 0.5549, 0.8063, 0.8057], ["O", 0.4519, 0.8372, 0.6736], ["O", 0.6749, 0.2391, 0.8362], ["Ge", 0.019, 0.0275, 0.6856], ["O", 0.7785, 0.2987, 0.6182], ["Ge", 0.7604, 0.7906, 0.8906], ["Ge", 0.1849, 0.5139, 0.7149], ["O", 0.695, 0.3567, 0.9613], ["O", 0.0204, 0.8691, 0.9207], ["O", 0.7577, 0.6331, 0.8849], ["O", 0.3228, 0.709, 0.7177], ["O", 0.0109, 0.8864, 0.7677], ["O", 0.1483, 0.7181, 0.6782], ["Ge", 0.7697, 0.8755, 0.7296], ["Si", 0.1741, 0.8973, 0.9302], ["O", 0.1301, 0.792, 0.7354], ["Ge", 0.1195, 0.331, 0.6602], ["O", 0.9339, 0.9822, 0.9595], ["O", 0.2066, 0.4298, 0.7437], ["O", 0.5227, 0.6725, 0.9756], ["Si", 0.5717, 0.2283, 0.9445], ["Si", 0.3777, 0.182, 0.8996], ["Ge", 0.8395, 0.0682, 0.9445], ["O", 0.1482, 0.3255, 0.7965], ["O", 0.7846, 0.6131, 0.6254], ["O", 0.5132, 0.5491, 0.6252], ["O", 0.1289, 0.9648, 0.6726], ["O", 0.1397, 0.5245, 0.9448], ["O", 0.8651, 0.4793, 0.861], ["O", 0.4746, 0.9434, 0.6227], ["O", 0.8988, 0.1272, 0.6231], ["Si", 0.6327, 0.53, 0.6395], ["Si", 0.0794, 0.784, 0.7676], ["O", 0.3346, 0.7655, 0.9638], ["O", 0.2894, 0.0234, 0.9111], ["Si", 0.8993, 0.8288, 0.9437], ["O", 0.4478, 0.265, 0.6913], ["O", 0.1595, 0.8333, 0.6269], ["O", 0.8709, 0.707, 0.9646], ["Si", 0.2539, 0.3657, 0.8834], ["O", 0.5717, 0.3569, 0.6354], ["Ge", 0.4105, 0.6614, 0.8212], ["Si", 0.7067, 0.827, 0.7946], ["Si", 0.1552, 0.9788, 0.6383], ["Ge", 0.237, 0.8128, 0.7077], ["O", 0.6509, 0.5462, 0.6735], ["O", 0.2872, 0.6571, 0.6278], ["O", 0.7176, 0.0367, 0.9703], ["O", 0.9514, 0.2497, 0.946], ["O", 0.6968, 0.0437, 0.6582], ["O", 0.4688, 0.1187, 0.969], ["Si", 0.5946, 0.3722, 0.7523], ["Si", 0.1155, 0.3675, 0.9396], ["O", 0.9561, 0.3472, 0.7664], ["O", 0.3673, 0.6913, 0.9118], ["O", 0.1218, 0.2075, 0.6828], ["O", 0.0371, 0.1599, 0.757], ["O", 0.8976, 0.923, 0.8713], ["O", 0.6443, 0.4922, 0.8342], ["Ge", 0.1306, 0.4151, 0.8243], ["O", 0.0196, 0.9681, 0.6243], ["O", 0.8345, 0.9229, 0.8158], ["O", 0.2565, 0.1231, 0.7836], ["O", 0.3771, 0.9781, 0.7121], ["O", 0.9186, 0.7273, 0.8338], ["O", 0.5417, 0.4543, 0.7321], ["O", 0.4778, 0.274, 0.9254], ["O", 0.1784, 0.7581, 0.9219], ["Ge", 0.8629, 0.3746, 0.6492], ["O", 0.4983, 0.2063, 0.746], ["O", 0.0298, 0.5185, 0.7203], ["O", 0.1852, 0.3617, 0.8534], ["O", 0.4057, 0.0484, 0.8264], ["O", 0.861, 0.9521, 0.6683], ["O", 0.7542, 0.414, 0.7451], ["O", 0.9528, 0.3549, 0.8278], ["Ge", 0.9287, 0.4753, 0.7514], ["O", 0.1908, 0.3501, 0.6281], ["Si", 0.2593, 0.6852, 0.9356], ["Ge", 0.7968, 0.5843, 0.8533], ["Ge", 0.606, 0.5779, 0.7058], ["O", 0.774, 0.0216, 0.9105], ["O", 0.7518, 0.7134, 0.722], ["Ge", 0.122, 0.0642, 0.7579], ["O", 0.5624, 0.0218, 0.8693], ["O", 0.0017, 0.5367, 0.6319], ["O", 0.2723, 0.2325, 0.8889], ["O", 0.9562, 0.3138, 0.6673], ["O", 0.9453, 0.9805, 0.7196], ["O", 0.4051, 0.5068, 0.8858], ["O", 0.7445, 0.357, 0.6756], ["O", 0.2182, 0.4861, 0.6812], ["Ge", 0.1651, 0.6873, 0.6427], ["Ge", 0.5652, 0.2684, 0.666], ["O", 0.2132, 0.0985, 0.7259], ["Si", 0.8312, 0.3277, 0.8499], ["Si", 0.7952, 0.9935, 0.6419], ["O", 0.6891, 0.6725, 0.7922], ["O", 0.2084, 0.3387, 0.9615], ["O", 0.4752, 0.1988, 0.8729]]}, "definitions": "The barrier for holes is the channel's valence edge less the insulator's, and that for electrons is the insulator's conduction edge less the channel's. By our own rule, the glass's valence edge passes over one filled level for every 20 anions, which in oxides usually puts it 0.2 to 0.7 eV under the highest, and with nitrogen can put it further. Its conduction edge passes over up to as many empty levels that are spread over fewer than ten atoms.", "run_times": ["r²SCAN and HSE06 on the channel's crystal (4 atoms): 11 s on 16 vCPUs (Intel Xeon).", "melt, quench and vibrations of the glass with PET-MAD, 6 runs (114 atoms): 1,034 to 2,218 s each on 4 vCPUs (AMD EPYC, Intel Xeon).", "r²SCAN relaxation of the glass in the DFT code, 6 runs (114 atoms): 96 to 491 s each on 16 vCPUs (AMD EPYC).", "levels of the glass in the DFT code, once with HSE06 and twice with dielectric-dependent PBE0, 6 runs (114 atoms): 272 to 315 s each on 16 vCPUs (AMD EPYC).", "melt and quench of the insulator on the channel with PET-MAD, 10 runs (297 atoms): 631 to 1,706 s each on 16 vCPUs (AMD EPYC, Intel Xeon).", "r²SCAN relaxation of the stack in the DFT code, 10 runs (387 atoms): 325 to 728 s each on 16 vCPUs (AMD EPYC, Intel Xeon)."]}